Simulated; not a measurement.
{"formula": "PbZn2F6", "space_group": "P-31m", "property": "effective masses", "method": {"name": "r²SCAN without spin–orbit coupling or phonons, as the bare bands' conductivity masses, averaged over each edge's carriers at 300 K", "program": "The DFT code and BoltzTraP2 26.3.1", "known_error": "Without spin–orbit coupling, masses in compounds of Tl, Pb, Bi, Po or At can be far off, and in our tests on two lead chalcogenides were about four times the measured ones or more."}, "notes": ["A carrier's mass is the harmonic mean over directions.", "The distance to the next band is the least at one k-point, among the states within 0.1 eV of the edge.", "Spin–orbit coupling on its heavy atoms can change the masses markedly.", "Coordinates of k are in the reciprocal axes of the conventional cell.", "The remaining notes are on the crystal's structure and ground state.", "Without spin–orbit coupling, the gap in r²SCAN of a halide of Tl or Pb is typically about 10% too narrow.", "With spin–orbit coupling a gap in r²SCAN is usually too narrow, so it needn't be nearer the real one than the gap without."], "structure": {"cell": {"a": 5.344, "c": 5.24}, "sites": [["Pb", "1a", 0, 0, 0], ["Zn", "2d", "1/3", "2/3", 0.5], ["F", "6k", 0.3683, 0, 0.2871]], "relaxed_in": "r²SCAN", "starting_structure": "a calculated one from the Alexandria database"}, "values": {"electron_mass_mₑ": 0.59, "electron_masses_by_direction_mₑ": {"in the ab plane": 0.58, "along c": 0.62}, "electron_density_of_states_mass_mₑ": 0.58, "effective_density_of_conduction_states_at_300_K_per_cm3": 1.1e+19, "conduction_bottom_at": "A", "distance_to_the_next_conduction_band_eV": 2.09, "hole_mass_mₑ": 1.4, "hole_masses_by_direction_mₑ": {"in the ab plane": 1.6, "along c": 1.0}, "hole_density_of_states_mass_mₑ": 2.1, "effective_density_of_valence_states_at_300_K_per_cm3": 7.7e+19, "valence_top_at": "near k = (0.33, 0.33, 0.23)", "distance_to_the_next_valence_band_eV": 0.7}, "ground_state": {"method": "r²SCAN", "program": "dft", "energy_above_hull_meV_per_atom": 10, "magnetic_order": "none"}, "run_times": {"this_property": ["r²SCAN single point with band energies, 3 runs (9 atoms, 81 k-points): from 7 s (bands at 1 k-point) to 14 s (bands at 106 k-points) on 4 vCPUs (Intel Xeon), summing to 32 s.", "r²SCAN single point with band energies, 3 runs (9 atoms, 81 k-points): from 4 s to 6 s (both of those: bands at 320 k-points) on 16 vCPUs (AMD EPYC), summing to 15 s.", "BoltzTraP2, band interpolation and Boltzmann transport (9 atoms, 2 bands, 367 irreducible k-points): 11 s on 4 vCPUs (Intel Xeon).", "Together these used 6.9 vCPU-minutes."]}}